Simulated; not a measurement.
{"formula": "Ra2PuSnO6", "space_group": "Fm-3m", "property": "orbital make-up of the electronic states", "method": {"name": "r²SCAN+U (U = 1 eV on Pu), with Löwdin's projections of the states", "program": "dft", "known_error": "We haven't tested it with a U on an f shell, and without a U another choice of orbitals often changes a share by 10 to 60% of itself, and typically moves a centre by 0.1 eV, or by 0.3 for an early metal's d and 0.7 for a metal's p."}, "notes": ["The DFT code projects the states on free atoms' orbitals, made orthogonal by Löwdin's method, and our own script averages over energy, so counts and shares are approximate.", "A shell's centre is the mean energy of the middle 80% of its filled states, over all its element's atoms, and its marks are the means around their 10% and 90% points. Its count includes its share of the bonds, so a formally empty shell has one too.", "What a shell has below the lowest energy that is counted, as in the 2s bands of N, O and F, is left out, so its count can be short.", "Energies are from the valence-band top, and states are counted down to −12 eV, or −17 for Sn 5s. A shell may have gaps between its marks, so its centre is a mean and needn't be a level. Weight in a distant band can pull a mark far out, and the centre too.", "The U lowers the filled states of the shell that it acts on and raises the empty ones, so these figures depend on its size.", "In reality the 5f states of Pu are much changed by spin–orbit coupling and by correlation, which are left out, so their figures are only a rough guide.", "The shares of the highest filled and the lowest empty state are means over any states that are degenerate with them. Those within 0.3 eV can differ, since a flatter band nearby can outweigh that state.", "The rest of the states lies in shells that aren't named, such as most elements' outer s, or in no orbital, as between the atoms. Most metals' empty p shells aren't projected on, so their neighbours' counts and shares take in part of that weight.", "The empty d shell of Ra is projected on for the shares, and not for the counts.", "The d shells of Ra and Pu are wide enough to take in part of the neighbours' states, so their weight in the filled states can be too high.", "These states are calculated without spin–orbit coupling, which would split Sn 5p.", "The remaining notes are on the crystal's structure and ground state.", "Nearly all the compounds of Ra from which the hull is built are copies of like elements' compounds, so a missing competing phase is likelier than usual.", "With spin–orbit coupling a gap in r²SCAN+U is usually too narrow, so it needn't be nearer the real one than the gap without.", "r²SCAN+U can choose the wrong magnetic order, or give one to a crystal that really has none."], "caution": "The crystal's structure or ground state is in some doubt; see the notes after the results.", "values": {"filled_shells": {"Pu 6d": {"electrons_per_atom": 1.7, "centre_eV": -3.55, "lower_mark_eV": -8.6, "upper_mark_eV": -2.4}, "Pu 5f": {"electrons_per_atom": 4.8, "centre_eV": -1.34, "lower_mark_eV": -3.0, "upper_mark_eV": -0.2}, "Sn 5s": {"electrons_per_atom": 0.7, "centre_eV": -6.73, "lower_mark_eV": -9.9, "upper_mark_eV": -6.0}, "Sn 5p": {"electrons_per_atom": 1.0, "centre_eV": -4.22, "lower_mark_eV": -5.7, "upper_mark_eV": -2.9}, "O 2p": {"electrons_per_atom": 5.0, "centre_eV": -2.46, "lower_mark_eV": -4.7, "upper_mark_eV": -1.2}}, "shares_within_0.3_eV_of_the_valence_band_top_percent": {"Pu 5f": 64, "O 2p": 32, "Ra 6d": 1, "the rest": 3}, "shares_within_0.3_eV_of_the_conduction_band_bottom_percent": {"Pu 5f": 88, "O 2p": 6, "Sn 5s": 2, "Ra 6d": 1, "the rest": 3}, "shares_of_the_highest_filled_state_percent": {"Pu 5f": 68, "O 2p": 29, "the rest": 2}, "shares_of_the_lowest_empty_state_percent": {"Pu 5f": 93, "Sn 5s": 3, "O 2p": 2, "Ra 6d": 1, "the rest": 2}, "other_spins_edge_below_the_valence_band_top_eV": 1.04, "other_spins_edge_above_the_conduction_band_bottom_eV": 1.14, "top_and_bottom_have_opposite_spins": false}, "structure": {"cell": {"a": 8.626}, "sites": [["Ra", "8c", 0.25, 0.25, 0.25], ["Pu", "4a", 0, 0, 0], ["Sn", "4b", 0.5, 0.5, 0.5], ["O", "24e", 0.2583, 0, 0]], "relaxed_in": "r²SCAN+U (U = 1 eV on Pu)", "starting_structure": "a guess, made by putting other elements into another crystal's structure, with its cell estimated from like compounds, by learned potentials and a fit to DFT's volumes"}, "ground_state": {"method": "r²SCAN+U", "program": "dft", "energy_above_hull_meV_per_atom": 0, "magnetic_order": "ferromagnetic"}, "notes_on_the_results": {"notes": ["The remaining notes are on the crystal's structure and ground state.", "The ground state's moments on plutonium are the spins alone, without the orbital moments that spin–orbit coupling brings. The real moments on plutonium, and their order, may be quite different, or they may vanish.", "An order of the f orbitals strains the crystal by up to 0.3% and shifts atoms by up to 0.01 Å, which is averaged out in the structure that is given.", "The electrons with a U may settle in several states, and this is the lowest that a search found in this cell."]}, "run_times": {"this_property": ["r²SCAN+U single point with density of states, 2 runs (10 atoms, 5×5×5 k-mesh, 11×11×11 k-mesh for the density of states, spin-polarised): 43 to 47 s each on 16 vCPUs (Intel Xeon).", "Of these, the runs added for the analysis of the shells (methods run: r²SCAN+U) used 13 vCPU-minutes.", "Of these, the runs added for the analysis of the band edges (methods run: r²SCAN+U) used 11 vCPU-minutes.", "A calculation may also rest on runs that weren't added for it."]}}